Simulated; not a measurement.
{"formula": "GdPd3", "space_group": "Pm-3m", "property": "orbital make-up of the electronic states", "method": {"name": "r²SCAN, with Löwdin's projections of the states", "program": "our DFT code", "known_error": "In our tests on 61 crystals, our DFT code and VASP agreed within 0.05 eV on a centre and 1 point on a share nine times in ten, but another choice of orbitals often changes a share by 10 to 60% of itself, and typically moves a centre by 0.1 eV, or by 0.3 for an early metal's d and 0.7 for a metal's p."}, "notes": ["Our DFT code projects the states on free atoms' orbitals, made orthogonal by Löwdin's method, and our own script averages over energy, so counts and shares are approximate.", "A shell's centre is the mean energy of the middle 80% of its filled states, over all its element's atoms, and its marks are the means around their 10% and 90% points. Its count includes its share of the bonds, so a formally empty shell has one too.", "r²SCAN puts Gd's filled 4f states about 3 eV too high, and its empty ones too low.", "Energies are from the Fermi level, and states are counted down to −12 eV, or −17 for Gd 5d. A shell may have gaps between its marks, so its centre is a mean and needn't be a level. Weight in a distant band can pull a mark far out, and the centre too.", "Densities of states are of both spins, and are converged to about 5%, except beside narrow peaks and in dips. Those at the Fermi level are averaged over about 0.1 eV, so beside a steep edge they take in its tail.", "The d shell of Gd is wide enough to take in part of the neighbours' states, so its weight in the filled states and at the Fermi level can be too high.", "These states are calculated without spin–orbit coupling, which would split Gd 4f.", "The remaining notes are on the crystal's structure and ground state.", "r²SCAN can choose the wrong magnetic order in a metal."], "caution": "Some of these results are doubtful; see the notes after them.", "values": {"filled_shells": {"Gd 5d": {"electrons_per_atom": 2.0, "centre_eV": -2.82, "lower_mark_eV": -4.3, "upper_mark_eV": -0.6}, "Gd 4f": {"electrons_per_atom": 7.1, "centre_eV": -4.54, "lower_mark_eV": -4.6, "upper_mark_eV": -4.1}, "Pd 4d": {"electrons_per_atom": 9.3, "centre_eV": -2.54, "lower_mark_eV": -4.1, "upper_mark_eV": -1.0}}, "states_at_the_fermi_level_per_eV_per_atom": 0.27, "mean_states_per_eV_per_atom_in_ranges_from_the_fermi_level": {"−1.5 to 0 eV": 1.01, "−0.3 to 0 eV": 0.48, "0 to 0.3 eV": 0.24, "0 to 1.5 eV": 0.14}, "shares_at_the_fermi_level_percent": {"Gd 5d": 31, "Pd 4d": 24, "Gd 4f": 1, "the rest": 43}, "states_at_the_fermi_level_per_eV_per_atom_of_its_element": {"Gd 5d": 0.34, "Gd 4f": 0.014, "Pd 4d": 0.087}}, "structure": {"cell": {"a": 4.115}, "sites": [["Gd", "1a", 0, 0, 0], ["Pd", "3c", 0, 0.5, 0.5]], "relaxed_in": "r²SCAN", "starting_structure": "a measured one from the Crystallography Open Database"}, "ground_state": {"method": "r²SCAN", "program": "our DFT code", "energy_above_hull_meV_per_atom": 0, "magnetic_order": "antiferromagnetic", "kind_of_order_is_decided_in_this_method": false}, "notes_on_the_results": {"notes": ["Within 1.5 eV of the Fermi level the density of states, per eV and atom and averaged over about 0.1 eV, is highest (1.93) at the lower end of that range. Within 1.5 eV of the Fermi level it is lowest (0.058) at the upper end of that range.", "The rest of the states lies in shells that aren't named, such as most elements' outer s, or in no orbital, as between the atoms. At the Fermi level it is so large that the named shells are a poor description. Most metals' empty p shells aren't projected on, so their neighbours' counts and shares take in part of that weight.", "The remaining notes are on the crystal's structure and ground state.", "The magnetic order is undecided, since the lowest states are too close to rank with confidence."]}, "run_times": {"this_property": ["Our DFT code, r²SCAN single point with density of states (8 atoms, 8×8×8 k-mesh, 14×14×14 k-mesh for the density of states, spin-polarised): 37 s on 16 vCPUs (AMD EPYC)."]}}